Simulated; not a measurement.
{"material": "amorphous Ti₃₃Pb₂₈Nb₂₀Si₁₉ oxide", "family": "optical oxide films and glasses", "design": {"base": "Ti", "second": "Pb", "second_percent": 28, "third": "Si", "third_percent": 19, "fourth": "Nb", "fourth_percent": 20}, "nominal_atomic_percent": {"Nb": 7.09, "O": 64.54, "Pb": 9.93, "Si": 6.74, "Ti": 11.7}, "method": "One cell of this glass, which learned potentials quenched from the melt and DFT then relaxed. One cell's values scatter about the glass's. Springs kept the hot anions from pairing. So fast a quench leaves more disorder than a real glass has, and the composition may really crystallise or unmix. VASP then calculated the cells in r²SCAN+rVV10 at one k-point, without spin. A cell counts as relaxed if no force is over 0.15 eV/Å. A learned potential proposes how the ions follow a strain or a field, and directions in which it slides are pinned. That can leave one cell's modulus a fifth too high. The moduli are Voigt's averages, an upper bound. Neighbours are counted within 1.32 times the cation's usual distance to its three nearest anions, and their means are over the cations. The mean bond length averages each kind of bond's median. The formation energy is from the elements' crystals and molecules, whose runs had their own cutoff and k-meshes, with no correction. The electrons' responses are plain r²SCAN's. The spectrum is of independent electrons on a finer mesh, with the empty bands raised by HSE06's shift. Tauc's line is fitted where α is 30,000 to 200,000 per cm, and no gap is given where it ends well below the cells' lowest transitions. The index is at 633 nm, from ε∞ in a finite field, with that spectrum's dispersion.", "check_against_measurements": {"summary": "Against measurements on dense films and bulk glasses of oxides and oxynitrides, this method's mean error, and its root-mean-square error in a change, were: density 1% low and 5% (45 cases); Young's modulus 18% low and 21% (29 cases); index 1% high and 3% (34 cases); dielectric constant κ 3% low and 37% (76 cases); Tauc gap 13% low and 23% (31 cases, and 1 with no value). Over amorphous materials of all sorts, they were 1% high and 2% for 50 bond lengths, and 1% high and 13% for 53 coordination numbers. No formation energy or thermal conductivity was compared.", "properties": {"density": {"bar": "met", "least_change_taken_as_resolved": "12%"}, "Young's modulus": {"bar": "missed, with an error in a change of 21% (23% among films), against a bar of 11% and 64% for predicting no change", "least_change_taken_as_resolved": "26%"}, "refractive index": {"bar": "missed, with an error in a change of 4.1% among films, against a bar of 3.5% and 19% for predicting no change", "least_change_taken_as_resolved": "7%"}, "dielectric constant κ": {"bar": "missed, with an error in a change of 37% (45% among films), against a bar of 15% and 90% for predicting no change", "least_change_taken_as_resolved": "57%"}, "Tauc gap": {"bar": "missed, with an error in a change of 23%, against a bar of 9% and 39% for predicting no change", "least_change_taken_as_resolved": "26%"}, "mean bond length": {"bar": "missed, with an error in a change of 2.7% among films, against a bar of 2% and 22% for predicting no change", "least_change_taken_as_resolved": "4%"}, "mean coordination number": {"bar": "missed, with an error in a change of 13% (15% among films), against a bar of 10% and 69% for predicting no change", "least_change_taken_as_resolved": "17%"}}}, "atoms_in_the_cell": {"Nb": 8, "O": 66, "Pb": 10, "Si": 6, "Ti": 12}, "density_g_per_cm3": 5.209, "youngs_modulus_gpa": 62.121, "mean_coordination": 5.278, "mean_bond_length_angstrom": 2.069, "formation_energy_ev_per_atom": -2.743, "static_dielectric_constant": 18.083, "refractive_index": 2.169, "tauc_gap_ev": 3.934, "bulk_modulus_gpa": 50.374, "shear_modulus_gpa": 23.995, "electronic_dielectric_constant": 4.464, "hse06_gap_between_levels_at_gamma_ev": 3.957, "failures": [], "structure_from_the_learned_potential": {"cubic_cell_side_angstrom": 11.364, "positions_angstrom": {"Nb": [[0.592, 0.237, 1.439], [4.296, 0.311, 1.327], [7.892, 10.674, 5.297], [8.714, 8.174, 7.257], [8.113, 4.604, 6.409], [10.886, 4.6, 4.94], [10.599, 3.82, 1.448], [8.736, 5.401, 9.87]], "O": [[7.698, 1.125, 10.393], [7.052, 10.598, 3.557], [7.822, 9.861, 7.369], [11.183, 8.135, 11.259], [3.654, 1.703, 5.769], [4.161, 7.393, 6.585], [6.176, 3.627, 0.256], [5.497, 8.44, 2.381], [2.438, 0.832, 1.293], [2.626, 5.576, 2.741], [7.337, 6.204, 10.887], [3.69, 7.117, 0.821], [4.865, 2.075, 2.161], [9.526, 0.242, 6.491], [11.283, 9.966, 4.892], [10.677, 2.262, 5.553], [9.815, 5.397, 0.398], [4.616, 11.229, 3.168], [8.892, 3.259, 1.847], [0.811, 9.855, 1.831], [10.138, 4.67, 6.809], [8.21, 6.672, 6.275], [1.243, 0.106, 6.303], [8.523, 8.386, 0.77], [8.799, 8.979, 5.272], [5.66, 8.343, 11.107], [10.337, 8.27, 2.722], [6.127, 9.276, 5.463], [9.994, 10.997, 1.052], [4.804, 6.357, 4.161], [10.536, 8.297, 7.138], [4.388, 1.845, 11.219], [10.941, 6.372, 4.565], [7.76, 5.059, 8.255], [3.64, 9.057, 4.484], [8.888, 4.56, 4.641], [1.246, 4.257, 5.819], [3.751, 9.813, 0.956], [8.477, 7.63, 9.097], [0.831, 11.323, 10.815], [4.995, 4.503, 2.24], [5.769, 8.603, 8.354], [1.887, 8.584, 6.351], [10.576, 5.863, 9.394], [7.74, 9.965, 10.201], [8.671, 3.637, 10.191], [3.731, 4.708, 7.164], [9.191, 0.348, 4.043], [0.389, 10.156, 8.428], [2.81, 0.197, 8.91], [8.27, 2.684, 6.727], [5.783, 11.288, 8.994], [0.715, 5.32, 1.126], [11.234, 3.836, 3.223], [3.863, 4.19, 4.69], [3.938, 10.193, 6.864], [6.548, 0.345, 6.132], [2.734, 8.766, 9.595], [3.386, 4.032, 0.407], [5.963, 11.165, 0.428], [11.335, 2.312, 0.679], [10.389, 2.063, 8.242], [6.272, 4.787, 5.987], [1.814, 6.108, 10.496], [0.349, 0.935, 3.209], [2.236, 2.38, 7.642]], "Pb": [[6.601, 2.846, 9.496], [0.312, 4.012, 8.276], [7.29, 5.05, 1.602], [8.149, 0.822, 1.908], [4.2, 7.189, 9.284], [2.316, 2.09, 10.356], [1.087, 8.149, 3.637], [5.516, 1.833, 4.517], [9.924, 0.195, 9.636], [8.688, 7.245, 3.89]], "Si": [[4.038, 5.168, 3.362], [4.758, 3.22, 0.963], [6.706, 11.203, 10.327], [4.622, 8.434, 1.003], [9.683, 1.849, 6.798], [3.496, 8.803, 6.066]], "Ti": [[0.071, 6.363, 10.979], [7.475, 8.195, 10.689], [10.229, 9.065, 1.16], [2.571, 5.617, 0.817], [5.859, 10.1, 7.518], [5.368, 9.58, 3.822], [4.704, 5.708, 5.901], [1.766, 10.21, 9.6], [2.843, 3.446, 6.236], [0.433, 9.6, 6.633], [2.746, 0.632, 7.06], [10.879, 0.473, 4.736]]}}, "structure_relaxed_by_dft": {"cubic_cell_side_angstrom": 11.372, "positions_angstrom": {"Nb": [[0.603, 0.242, 1.429], [4.327, 0.303, 1.336], [7.935, 10.675, 5.287], [8.698, 8.187, 7.29], [8.117, 4.612, 6.435], [10.876, 4.617, 4.949], [10.6, 3.799, 1.453], [8.729, 5.411, 9.908]], "O": [[7.695, 1.12, 10.327], [7.157, 10.463, 3.518], [7.83, 9.896, 7.365], [11.173, 8.126, 11.291], [3.685, 1.721, 5.786], [4.112, 7.392, 6.577], [6.153, 3.635, 0.259], [5.544, 8.385, 2.375], [2.457, 0.79, 1.316], [2.641, 5.664, 2.745], [7.348, 6.225, 10.944], [3.729, 7.105, 0.779], [4.864, 2.068, 2.179], [9.557, 0.236, 6.505], [11.252, 9.999, 4.889], [10.671, 2.284, 5.56], [9.82, 5.398, 0.427], [4.726, 11.234, 3.188], [8.897, 3.233, 1.851], [0.798, 9.857, 1.817], [10.134, 4.691, 6.826], [8.205, 6.669, 6.315], [1.239, 0.136, 6.251], [8.507, 8.428, 0.792], [8.812, 8.966, 5.311], [5.66, 8.373, 11.088], [10.316, 8.289, 2.739], [6.135, 9.283, 5.481], [9.999, 11.008, 1.046], [4.86, 6.352, 4.177], [10.521, 8.349, 7.193], [4.376, 1.83, 11.252], [10.935, 6.392, 4.581], [7.766, 5.046, 8.291], [3.666, 9.048, 4.449], [8.879, 4.569, 4.651], [1.228, 4.263, 5.838], [3.781, 9.807, 1.012], [8.479, 7.614, 9.129], [0.853, 11.358, 10.808], [4.976, 4.495, 2.254], [5.821, 8.547, 8.316], [1.849, 8.62, 6.292], [10.57, 5.857, 9.429], [7.76, 9.967, 10.182], [8.642, 3.642, 10.239], [3.733, 4.689, 7.179], [9.189, 0.388, 4.052], [0.439, 10.219, 8.413], [2.84, 0.227, 8.895], [8.273, 2.681, 6.742], [5.772, 11.248, 8.957], [0.723, 5.298, 1.128], [11.221, 3.849, 3.225], [3.818, 4.233, 4.693], [3.924, 10.18, 6.847], [6.572, 0.348, 6.057], [2.766, 8.801, 9.603], [3.356, 4.012, 0.431], [5.959, 11.169, 0.377], [11.343, 2.29, 0.682], [10.398, 2.071, 8.257], [6.264, 4.775, 6.025], [1.817, 6.115, 10.507], [0.355, 0.942, 3.2], [2.204, 2.37, 7.621]], "Pb": [[6.58, 2.865, 9.494], [0.323, 4.03, 8.289], [7.29, 5.032, 1.627], [8.138, 0.79, 1.912], [4.184, 7.178, 9.307], [2.297, 2.106, 10.347], [1.084, 8.173, 3.628], [5.558, 1.876, 4.54], [9.931, 0.191, 9.641], [8.655, 7.263, 3.892]], "Si": [[4.042, 5.204, 3.368], [4.741, 3.215, 0.978], [6.709, 11.197, 10.281], [4.652, 8.424, 1.009], [9.69, 1.852, 6.812], [3.47, 8.806, 6.032]], "Ti": [[0.067, 6.357, 11.011], [7.48, 8.206, 10.709], [10.215, 9.074, 1.174], [2.571, 5.621, 0.821], [5.857, 10.051, 7.486], [5.415, 9.561, 3.805], [4.7, 5.708, 5.916], [1.804, 10.251, 9.594], [2.833, 3.452, 6.236], [0.401, 9.64, 6.629], [2.746, 0.642, 7.036], [10.899, 0.503, 4.733]]}}, "run_times": ["melt and quench on the learned potential PET-MAD-S 1.6 (with VASP's single points, to correct its pressure), 6 runs (98 to 102 atoms): 4,788 to 9,299 s each on 4 vCPUs (AMD EPYC).", "r²SCAN+rVV10 relaxation in VASP, 6 runs (98 to 102 atoms): 460 to 4,629 s each on 16 vCPUs (AMD EPYC, Intel Xeon).", "r²SCAN response to a field in VASP, 4 runs (98 to 102 atoms): 2,297 to 3,839 s each on 16 vCPUs (AMD EPYC).", "r²SCAN response to a field in VASP (again, by damped steps, as the Born charges had missed their sum rule), 4 runs (98 to 102 atoms): 2,121 to 5,799 s each on 16 vCPUs (AMD EPYC, Intel Xeon).", "r²SCAN+rVV10 force constants in VASP, 4 runs (98 to 102 atoms): 626 to 1,550 s each on 16 vCPUs (AMD EPYC, Intel Xeon).", "r²SCAN+rVV10 elastic constants in VASP, 6 runs (98 to 102 atoms): 904 to 3,006 s each on 16 vCPUs (AMD EPYC, Intel Xeon).", "HSE06 levels in VASP, 4 runs (98 to 102 atoms): 285 to 459 s each on 16 vCPUs (AMD EPYC, Intel Xeon).", "r²SCAN optical spectrum in VASP, 4 runs (98 to 102 atoms): 677 to 1,287 s each on 16 vCPUs (AMD EPYC, Intel Xeon)."]}